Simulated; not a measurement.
{"formula": "SrF2", "space_group": "Fm-3m", "property": "a first look at the phonon spectrum and its stability", "method": {"name": "harmonic phonons in a learned potential, starting from the crystal as relaxed in r²SCAN", "program": "the learned potential PET-OMat", "settings": {"potential": "PET-OMat"}, "run_in": "PET-OMat", "by_quantity": ["standard entropy: PET-OMat, harmonic, on a structure that the potential relaxed and DFT didn't, at 298 K", "heat capacity: PET-OMat, harmonic, at constant volume, on a structure that the potential relaxed and DFT didn't, at 298 K", "highest phonon at Γ without LO–TO splitting: PET-OMat, harmonic, on a structure that the potential relaxed and DFT didn't"], "in_general": "The potential, and not DFT, relaxes the crystal. Force constants come from moving each atom in a supercell. A potential has no electric fields or spins, so the LO–TO splitting is missing. In PET-MAD, 14 of 217 non-magnetic crystals known at room temperature have imaginary modes, and nine in ten of the stable ones' entropies lie within 8% of measured ones (CRC Handbook; Robie and Hemingway, 1995). The potential gives the forces, and no DFT is run. Our own scripts relax the crystal, and find the force constants and frequencies at the calculated wavevectors. phonopy interpolates, and the scripts sum over its modes."}, "notes": ["Dispersion: every mode's frequency in cm⁻¹ along three lines from Γ, in the reciprocal axes of the conventional cell, up to the wave that doubles the primitive cell. A point with * is interpolated."], "values": {"has_no_imaginary_phonon_by_a_learned_potential": true, "lowest_optical_phonon_at_Γ_(negative_if_imaginary)_by_a_learned_potential_in_cm⁻¹": 200, "highest_phonon_at_Γ_without_the_LO_shift_by_a_learned_potential_in_cm⁻¹": 271, "lowest_phonon_among_the_waves_that_double_the_cell_(negative_if_imaginary)_by_a_learned_potential_in_cm⁻¹": 91, "most_imaginary_phonon_(negative_or_0_if_there_is_none)_by_a_learned_potential_in_cm⁻¹": 0, "top_of_the_phonon_spectrum_by_a_learned_potential_in_cm⁻¹": 360, "mean_phonon_frequency_by_a_learned_potential_in_cm⁻¹": 203, "ratio_of_the_lowest_phonon_gap's_upper_edge_to_its_lower_(1_if_there_is_no_gap)_by_a_learned_potential": 1, "zero-point_energy_by_a_learned_potential_in_meV_per_atom": 37.7, "vibrational_entropy_at_298_K_by_a_learned_potential_in_J/(K·mol_of_atoms)": 28.6, "harmonic_heat_capacity_at_298_K_by_a_learned_potential_in_J/(K·mol_of_atoms)": 22.9}, "structure": {"cell": {"a": 5.791}, "sites": [["Sr", "4a", 0, 0, 0], ["F", "8c", 0.25, 0.25, 0.25]], "relaxed_in": "r²SCAN", "starting_structure": "a measured one from the Crystallography Open Database"}, "notes_on_the_results": {"notes": ["Harmonic phonons in the learned potential PET-OMat, which learned PBE, from moving each atom in a supercell at least 16 Å across. The potential itself relaxed the crystal, to 16.80 Å³ per atom, and every value here is for that structure, which DFT didn't relax. The potential has no electric fields, so a polar insulator's LO–TO splitting is missing, and the top of its spectrum may be too low.", "Stability: no mode is imaginary at the wavevectors that were calculated, and the interpolation finds none between them, though it can miss a weak instability to a uniform strain.", "At Γ the optical modes are at 200 (×3) and 271 (×3) cm⁻¹. The whole spectrum's top is 360 cm⁻¹.", "On the zone's boundary, where a wave doubles the cell, the lowest mode at each point is 91 cm⁻¹ at L and 121 cm⁻¹ at X. The softest has 89% of its kinetic energy on Sr and 11% on F, and moves the atoms mostly across the wavevector. Sr moves furthest.", "The spectrum has no gap wider than 6 cm⁻¹.", "The mean frequency is 203 cm⁻¹. By element it is 139 for Sr and 235 for F. At 298 K the root-mean-square displacement along one axis is 0.087 Å for Sr and 0.107 Å for F.", "The zero-point energy is 37.7 meV per atom, and the vibrational free energy, with it, is −5 meV per atom at 298 K, −123 at 600 K and −339 at 1000 K. At 298 K the entropy is 28.6 and the heat capacity at constant volume 22.9 J/(K·mol of atoms), which is 92% of 3R. These leave out anharmonicity, thermal expansion and any part of the electrons or spins.", "Along (ζ, 0, 0), ζ = 0: 0 (×3), 200 (×3), 271 (×3); ζ = 1/4*: 37 (×2), 73, 203 (×2), 258, 272 (×2), 283; ζ = 1/2: 74 (×2), 137, 191 (×2), 221, 272 (×2), 355; ζ = 3/4*: 107 (×2), 171, 174 (×2), 183, 273 (×2), 353; ζ = 1: 121 (×2), 141, 173 (×2), 199, 273 (×2), 340.", "Along (ζ, ζ, 0), ζ = 0: as above; ζ = 1/4*: 54, 56, 98, 206, 210, 258, 260, 273, 319; ζ = 1/2: 94, 112, 158, 183, 225, 229, 237, 280, 322; ζ = 3/4*: 117, 145, 148, 179, 187, 197, 263, 276, 325; ζ = 1: 121 (×2), 141, 173 (×2), 199, 273 (×2), 340.", "Along (ζ, ζ, ζ), ζ = 0: as above; ζ = 1/8*: 34 (×2), 63, 203 (×2), 262, 268 (×2), 276; ζ = 1/4: 64 (×2), 118, 208 (×2), 260 (×2), 261, 342; ζ = 3/8*: 85 (×2), 159, 215 (×2), 250 (×2), 255, 334; ζ = 1/2: 91 (×2), 178, 227 (×2), 239 (×2), 265, 296."]}, "run_times": {"this_calculation": ["The learned potential PET-OMat, relaxation, and finite-displacement phonons in a supercell (192 atoms, 18 displacements): 12 s on 4 vCPUs (AMD EPYC).", "phonopy, phonon spectrum and thermal properties from given force constants (3 atoms): 2 s on 4 vCPUs (AMD EPYC).", "phonopy, phonon dispersion from given force constants (3 atoms): 2 s on 4 vCPUs (AMD EPYC).", "Together these used 64 vCPU-seconds."]}}